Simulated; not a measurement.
{"material": "amorphous SiO₂/largely crystalline HfO₂ with an oxide layer of Pa, at 3.6×10¹⁴ cations/cm²", "family": "thinner and thicker dipole layers between amorphous silica and largely crystalline hafnia", "design": {"dopant": "Pa", "codopant": null, "share": 50, "cations": 4}, "added_cations_1e14_per_cm2": {"Pa": 3.63}, "method": "Learned potentials made this structure. NEP89 quenched the two films, and PET-MAD relaxed them, and then, with every mass set to 25 u, melted the middle of the stack at 5000 K, held it at 3200 K for 4.5 ps, cooled it to 1400 K in 9 ps and then to 100 K, and relaxed it. r²SCAN at 500 eV (PAW, Γ point, dipole correction) then relaxed it for up to 12 steps, towards 0.12 eV/Å. Atoms tagged 0 stayed where the potentials put them, and those tagged 2 moved as one body. The undoped stacks' and crystalline oxides' values were calculated beforehand in the DFT code, with the same PAW files. A threshold shift is the vacuum step of a blank, which is the same stack with a layer of HfO₂, less this stack's. The blank's layer has as many cations as this one. What HSE06 adds to the blank is taken from a blank with eight. No cell was tested for whether bonds still join the silica to the hafnia.", "check_against_measurements": "At this dose the method failed its check. With La, Al and Y, mean shifts from the blank were 0.165 V off, where predicting no shift gives 0.166, though the three came out in the measured order. From the stack with no layer, which wasn't the check's zero, they were 0.05 V off. The measured values were interpolated or scaled from other doses, and the other elements and quantities are unchecked at this one. No measured shift was compared for Pa.", "limits": "There is no silicon channel, gate metal or fixed charge, and the layer was put at the interface by hand. The potentials have no explicit long-range electrostatics. PET-MAD's energies favour large dipoles more than r²SCAN's do, so it probably exaggerates differences between layers. The slab's free faces can set its gap. The melt's height is fixed by an assumed volume for each oxide, which the added thickness mostly repeats.", "note": "This is one small glass. Its step scatters from glass to glass by 0.6 to 1.2 V, depending on the layer, so only the mean of many is a prediction. A state's shares are as the DFT code divides it among the atoms, and another division would give other shares.", "zero_of_the_shifts": "The blank only adds HfO₂ to HfO₂, which should shift nothing, yet its vacuum step lies 0.21 ± 0.05 V from that of the stack with no layer, for an unknown cause. So the zero of these shifts is unsure by about that much, and those from the blank were mostly more negative than the measured ones.", "threshold_shift_of_all_cells_V": {"mean": -0.233, "standard_error": 0.067, "cells": 126, "mean_from_the_stack_with_no_layer": -0.027}, "r2SCAN": {"vacuum_step_hafnia_less_silica_eV": -1.684, "slab_gap_eV": 3.034, "highest_filled_state_shares": {"O": 0.93, "Si": 0.01, "Hf": 0.05, "Pa": 0.01}, "lowest_empty_state_shares": {"O": 0.12, "Si": 0.0, "Hf": 0.02, "Pa": 0.86}, "threshold_shift_V": 0.304, "largest_force_left_eV_per_angstrom": 0.336, "dopants": {"Pa": {"effective_coordination_number": 5.81, "oxygen_bond_angstrom": 2.201, "share_of_its_oxygens_on_Si": 0.3, "share_of_its_oxygens_on_Hf": 0.78}}, "Si_O_Si_bridges": 41, "oxygens_on_one_Si": 14, "O_O_bonds": 0}, "structure_from_the_learned_potentials": {"cell_angstrom": [10.5, 10.5, 28.0], "elements": "O O Si O O O O O O O Si O O O Si Si O O Si Si O O Si Si O O Si O Si Si O Si Si Si Si Si O Si Si O Si O Si O O O O O Si O O O O O O Si O O O O O O O Si O O Si O O O O O Hf O O Hf O O O O O Hf Hf Hf O Hf O O O O Hf O O O Hf O O Hf Hf O O O O O O O Hf O O O Hf Hf Hf O O O O O O O O Hf O O O Hf Hf Hf O Hf O Hf O O Hf O O O O Hf Hf Hf O O O O Pa O O O O Pa O O Pa Pa O O", "tags": "01011101001011010000100101111100011100000000010100001111011111011111100021121221221111222221221111221121121221112112212122112112122221121122122111111111111111", "positions_angstrom": [[8.918, 8.432, 8.299], [3.358, 10.23, 12.44], [9.775, 1.052, 7.065], [7.686, 10.137, 9.983], [9.606, 8.739, 10.864], [5.45, 0.653, 11.003], [4.837, 8.443, 7.897], [10.05, 2.34, 17.6], [6.283, 1.078, 8.513], [0.777, 1.049, 6.478], [6.36, 7.69, 11.738], [5.702, 6.305, 5.468], [0.492, 0.421, 11.07], [4.519, 6.459, 9.783], [7.134, 6.383, 6.341], [3.245, 0.616, 13.822], [3.78, 4.45, 5.213], [2.109, 9.531, 5.353], [1.842, 8.138, 6.194], [5.511, 2.351, 7.867], [7.073, 8.402, 12.976], [2.535, 3.349, 7.167], [4.111, 5.93, 5.864], [8.648, 3.467, 10.414], [6.579, 3.515, 7.644], [0.259, 9.15, 13.114], [0.357, 1.544, 9.915], [3.694, 4.903, 11.776], [10.012, 9.927, 11.888], [8.373, 8.688, 9.81], [4.159, 5.885, 7.488], [8.142, 3.76, 7.366], [2.794, 3.078, 8.736], [8.428, 0.497, 14.12], [3.206, 5.652, 10.404], [8.945, 5.03, 13.164], [8.94, 2.442, 6.766], [2.239, 0.499, 6.051], [9.228, 8.556, 6.708], [8.087, 7.658, 5.939], [5.133, 6.892, 8.331], [8.111, 5.044, 6.341], [3.501, 2.99, 5.902], [4.367, 2.756, 8.936], [4.866, 2.257, 6.393], [10.122, 2.812, 10.582], [2.849, 6.98, 5.545], [2.544, 4.507, 9.478], [3.508, 9.333, 8.226], [3.264, 0.193, 7.332], [6.653, 6.576, 7.883], [2.259, 8.384, 7.763], [7.31, 7.596, 10.393], [9.323, 3.83, 14.183], [10.262, 5.985, 12.841], [4.33, 9.972, 11.16], [0.204, 7.961, 6.251], [2.066, 6.687, 10.934], [7.502, 2.296, 10.5], [7.915, 5.942, 13.999], [5.07, 8.573, 11.344], [2.062, 0.133, 14.88], [8.663, 4.085, 8.877], [6.745, 0.93, 10.062], [3.479, 9.811, 9.769], [8.459, 4.478, 11.673], [4.556, 5.684, 12.948], [1.816, 1.963, 9.362], [8.781, 0.318, 12.542], [9.102, 10.183, 6.456], [2.8, 1.732, 5.12], [9.939, 0.973, 8.685], [10.466, 7.975, 22.453], [5.28, 10.434, 19.309], [1.434, 7.889, 15.115], [6.965, 2.727, 22.456], [5.222, 2.735, 18.409], [1.718, 4.02, 22.827], [3.465, 1.252, 21.066], [3.178, 7.79, 17.42], [10.464, 9.226, 20.87], [3.465, 2.726, 22.454], [2.928, 3.644, 14.663], [10.31, 9.252, 18.835], [1.963, 2.651, 18.562], [7.341, 7.64, 14.81], [8.716, 1.581, 22.88], [3.465, 6.503, 21.068], [6.966, 6.502, 21.067], [8.714, 9.27, 22.828], [8.716, 5.39, 21.355], [3.596, 6.99, 13.307], [10.466, 6.504, 21.064], [1.714, 1.579, 22.878], [0.133, 3.88, 18.709], [7.466, 1.649, 14.689], [5.895, 6.212, 12.227], [8.777, 6.6, 17.581], [3.466, 7.976, 22.455], [5.215, 1.58, 22.879], [3.617, 0.24, 17.285], [5.292, 8.01, 18.753], [10.465, 1.253, 21.067], [1.843, 5.376, 14.7], [2.929, 2.152, 13.409], [5.216, 6.83, 22.88], [5.238, 6.698, 17.223], [6.964, 9.225, 20.871], [10.464, 3.977, 20.873], [6.722, 0.023, 17.088], [6.988, 9.248, 18.685], [9.132, 2.69, 15.759], [6.967, 7.975, 22.454], [0.218, 10.024, 16.992], [6.969, 5.503, 17.349], [5.211, 4.021, 22.828], [8.712, 4.022, 22.83], [0.392, 7.453, 18.06], [6.966, 1.253, 21.068], [8.324, 9.534, 14.824], [8.718, 6.829, 22.88], [5.215, 0.14, 21.355], [1.762, 5.14, 19.129], [1.181, 2.84, 15.624], [3.465, 3.976, 20.87], [3.562, 3.941, 18.676], [6.852, 3.984, 18.641], [1.714, 0.14, 21.352], [3.616, 5.222, 17.074], [5.215, 5.39, 21.355], [5.214, 9.27, 22.828], [8.714, 0.141, 21.355], [6.965, 3.975, 20.872], [10.32, 5.059, 17.06], [3.653, 9.336, 18.74], [1.713, 9.27, 22.826], [7.464, 2.919, 16.99], [8.774, 4.899, 19.156], [3.465, 9.224, 20.87], [10.465, 2.726, 22.456], [10.396, 9.226, 15.186], [1.714, 5.39, 21.355], [1.714, 6.83, 22.88], [9.836, 0.935, 14.903], [7.197, 7.925, 17.026], [3.704, 2.68, 16.245], [1.671, 6.4, 16.729], [4.606, 4.63, 14.153], [5.479, 7.168, 15.355], [9.397, 7.497, 15.805], [8.646, 7.907, 19.061], [1.556, 6.988, 13.023], [1.709, 10.134, 19.196], [4.668, 0.576, 14.647], [5.535, 1.443, 16.412], [1.725, 1.268, 16.824], [5.202, 5.187, 19.214], [8.701, 10.43, 19.23]]}, "structure_after_r2SCAN": {"cell_angstrom": [10.5, 10.5, 28.0], "elements": "O O Si O O O O O O O Si O O O Si Si O O Si Si O O Si Si O O Si O Si Si O Si Si Si Si Si O Si Si O Si O Si O O O O O Si O O O O O O Si O O O O O O O Si O O Si O O O O O Hf O O Hf O O O O O Hf Hf Hf O Hf O O O O Hf O O O Hf O O Hf Hf O O O O O O O Hf O O O Hf Hf Hf O O O O O O O O Hf O O O Hf Hf Hf O Hf O Hf O O Hf O O O O Hf Hf Hf O O O O Pa O O O O Pa O O Pa Pa O O", "tags": "01011101001011010000100101111100011100000000010100001111011111011111100021121221221111222221221111221121121221112112212122112112122221121122122111111111111111", "positions_angstrom": [[8.918, 8.432, 8.299], [3.513, 10.067, 12.419], [9.775, 1.052, 7.065], [7.75, 10.121, 10.0], [9.759, 8.7, 10.786], [5.516, 0.624, 10.994], [4.837, 8.443, 7.897], [10.853, 2.093, 17.619], [6.283, 1.078, 8.513], [0.777, 1.049, 6.478], [6.537, 7.654, 11.693], [5.702, 6.305, 5.468], [0.748, 0.32, 10.943], [4.642, 6.376, 9.782], [7.134, 6.383, 6.341], [3.494, 0.497, 13.752], [3.78, 4.45, 5.213], [2.109, 9.531, 5.353], [1.842, 8.138, 6.194], [5.511, 2.351, 7.867], [7.251, 8.389, 12.92], [2.535, 3.349, 7.167], [4.111, 5.93, 5.864], [8.723, 3.411, 10.374], [6.579, 3.515, 7.644], [0.651, 8.993, 12.947], [0.422, 1.485, 9.877], [3.755, 4.937, 11.793], [10.319, 9.818, 11.795], [8.468, 8.688, 9.812], [4.159, 5.885, 7.488], [8.142, 3.76, 7.366], [2.794, 3.078, 8.736], [8.805, 0.448, 14.045], [3.31, 5.63, 10.367], [9.301, 4.933, 13.012], [8.94, 2.442, 6.766], [2.239, 0.499, 6.051], [9.228, 8.556, 6.708], [8.087, 7.658, 5.939], [5.133, 6.892, 8.331], [8.111, 5.044, 6.341], [3.501, 2.99, 5.902], [4.367, 2.756, 8.936], [4.866, 2.257, 6.393], [10.181, 2.725, 10.577], [2.849, 6.98, 5.545], [2.559, 4.496, 9.509], [3.508, 9.333, 8.226], [3.264, 0.193, 7.332], [6.653, 6.576, 7.883], [2.259, 8.384, 7.763], [7.479, 7.54, 10.368], [9.676, 3.72, 14.017], [10.693, 5.747, 12.661], [4.458, 9.892, 11.11], [0.204, 7.961, 6.251], [2.267, 6.779, 10.85], [7.561, 2.267, 10.493], [8.347, 5.925, 13.828], [5.246, 8.513, 11.242], [2.35, 0.002, 14.836], [8.663, 4.085, 8.877], [6.802, 0.911, 10.044], [3.529, 9.773, 9.775], [8.617, 4.45, 11.607], [4.837, 5.609, 12.877], [1.848, 1.938, 9.303], [9.162, 0.254, 12.476], [9.102, 10.183, 6.456], [2.8, 1.732, 5.12], [9.939, 0.973, 8.685], [11.183, 7.832, 22.227], [5.978, 10.322, 19.092], [1.918, 7.771, 15.006], [7.682, 2.584, 22.229], [5.963, 2.61, 18.101], [2.435, 3.878, 22.601], [4.182, 1.109, 20.84], [3.836, 7.66, 17.297], [11.181, 9.084, 20.643], [4.182, 2.583, 22.227], [3.352, 3.492, 14.605], [10.936, 9.044, 18.638], [2.664, 2.513, 18.543], [7.805, 7.596, 14.665], [9.433, 1.439, 22.654], [4.182, 6.36, 20.842], [7.684, 6.359, 20.841], [9.431, 9.128, 22.601], [9.433, 5.247, 21.128], [3.947, 6.928, 13.308], [11.183, 6.362, 20.838], [2.431, 1.437, 22.652], [0.835, 3.772, 18.555], [7.627, 1.408, 14.496], [6.133, 6.136, 12.108], [9.416, 6.452, 17.311], [4.183, 7.833, 22.228], [5.932, 1.437, 22.653], [4.263, 0.125, 17.102], [5.966, 7.884, 18.626], [11.182, 1.11, 20.841], [2.283, 5.237, 14.607], [3.195, 2.036, 13.326], [5.933, 6.687, 22.653], [5.903, 6.545, 17.113], [7.682, 9.083, 20.645], [11.182, 3.834, 20.647], [7.24, -0.164, 16.836], [7.648, 9.127, 18.464], [10.038, 2.783, 15.696], [7.684, 7.832, 22.228], [0.759, 9.929, 16.864], [7.642, 5.329, 17.111], [5.928, 3.878, 22.602], [9.429, 3.879, 22.603], [0.988, 7.254, 17.823], [7.683, 1.11, 20.841], [8.856, 9.443, 14.686], [9.435, 6.687, 22.654], [5.932, -0.003, 21.128], [2.46, 5.037, 18.818], [1.651, 2.699, 15.573], [4.182, 3.833, 20.643], [4.287, 3.762, 18.358], [7.602, 3.821, 18.408], [2.431, -0.003, 21.126], [4.258, 5.119, 16.815], [5.932, 5.247, 21.129], [5.932, 9.127, 22.602], [9.431, -0.002, 21.128], [7.682, 3.832, 20.645], [10.871, 4.803, 16.816], [4.36, 9.212, 18.545], [2.43, 9.128, 22.599], [8.358, 2.765, 16.884], [9.476, 4.788, 18.972], [4.182, 9.082, 20.644], [11.182, 2.583, 22.229], [10.932, 9.209, 15.031], [2.432, 5.248, 21.129], [2.431, 6.687, 22.653], [10.193, 0.944, 14.805], [7.769, 7.762, 16.863], [4.144, 2.586, 16.248], [2.361, 6.3, 16.562], [4.997, 4.463, 13.977], [5.985, 7.04, 15.243], [9.941, 7.405, 15.597], [9.29, 7.762, 18.819], [1.912, 6.854, 12.935], [2.388, 10.027, 18.932], [4.938, 0.518, 14.526], [6.113, 1.286, 16.136], [2.299, 1.098, 16.924], [5.87, 5.036, 18.963], [9.375, 10.275, 19.01]]}, "run_times": ["melt and quench of 2 cells with the learned potential PET-MAD, 64 runs (158 atoms): 2,570 to 5,644 s each on 4 vCPUs (AMD EPYC, Intel Xeon).", "r²SCAN relaxation, 128 runs (158 atoms): 248 to 4,506 s each on 16 vCPUs (AMD EPYC, Intel Xeon).", "HSE06 single point, 4 runs (158 atoms): 393 to 903 s each on 16 vCPUs (AMD EPYC, Intel Xeon)."]}